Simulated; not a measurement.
{"formula": "Sr2GaTcO6", "space_group": "Fm-3m", "property": "optical response and colour of a metal", "method": {"name": "r²SCAN", "program": "dft", "known_error": "In our tests on 21 metals, its reflectance near 633 nm missed the measured one by 4 percentage points in the median, but by 19 to 28 in copper, TiN and AuAl₂, and in an earlier test by 38 in VN."}, "notes": ["The spectrum is that of independent particles, without local fields or spin–orbit coupling. The free electrons' damping isn't calculated, but taken as 0.1 eV. The transitions between bands are smeared by 0.1 eV, and their lifetimes, which would smooth peaks and dips, are left out.", "A reflectance is a flat surface's at normal incidence, and the colour is that of its mirror reflection in daylight. They and ε are means over polarisations. The film is free-standing and has that mean ε, and the sunlight is AM1.5G. The sphere is far smaller than the wavelength, and a value for a range is a mean over photon energy.", "These are the figures of the magnetic order that is given, and can change much with that order. The plasma energy and colour can be far off if the moments are false.", "The lowest plasmon is taken as the first energy at which ε₁ rises through zero with an ε₂ under 2, or under 5 if that zero is sharp. The strongest peak of energy loss can lie far higher.", "The remaining notes are on the crystal's structure and ground state.", "Without a U, r²SCAN can turn an insulating oxide or halide with moments into a metal.", "r²SCAN can give a metal moments that are too large, or that the real one lacks, and can choose the wrong order."], "caution": "The crystal's structure or ground state is in some doubt; see the notes after the results.", "values": {"unscreened_plasma_energy_of_free_electrons_eV": 2.07, "lowest_plasmon_eV": 1.0, "interband_onset_eV": null, "width_of_clear_window_above_plasmon_eV": 1.86, "reflectance_percent": {"450 nm": 19, "550 nm": 15, "633 nm": 13, "650 nm": 12}, "permittivity_at_633_nm": {"ε1": 4.5, "ε2": 0.08}, "interband_ε2": {"0.5 eV": 1.2, "0.75 eV": 0.24, "1 eV": 0.03, "1.25 eV": 0.0, "1.5 eV": 0.0, "2 eV": 0.03, "3 eV": 1.3, "5 eV": 1.8}, "colour_CIELAB": {"L*": 46, "a*": -1, "b*": -8, "C*": 8}, "sunlight_absorbed_by_an_opaque_piece_percent": 80, "daylight_through_a_10_nm_film_percent": 93, "absorption_of_a_small_sphere_in_water_um2_per_um3": {"400 to 700 nm": 1.5, "700 to 1350 nm": 1.4}, "mean_interband_ε2_from_800_to_2500_nm": 0.18}, "structure": {"cell": {"a": 7.816}, "sites": [["Sr", "8c", 0.25, 0.25, 0.25], ["Ga", "4a", 0, 0, 0], ["Tc", "4b", 0.5, 0.5, 0.5], ["O", "24e", 0.2506, 0, 0]], "relaxed_in": "r²SCAN", "starting_structure": "a calculated one from the Alexandria database"}, "ground_state": {"method": "r²SCAN", "program": "dft", "energy_above_hull_meV_per_atom": 10, "magnetic_order": "ferromagnetic"}, "notes_on_the_results": {"notes": ["With the transitions between bands, the lowest plasmon lies at 1.00 eV, where the mean ε₁ rises through zero and ε₂, with the free electrons' part, is 0.47.", "Up to 8 eV, the mean ε₂ of the transitions between bands has a local peak of 6.3 at 3.6 eV. It is already over 1 at 0.3 eV, the lowest energy that is looked at, so no onset is given. But it falls under 1 higher up. Counting only energies below 5 eV, it stays there longest from 0.53 eV, and that stretch ends at 2.85 eV. It stays under 1 from the plasmon up to 2.85 eV, which is a clear window of 1.86 eV.", "Between 0.5 and 5 eV, a small sphere of it in water absorbs with its most prominent peak at 0.78 eV, where its cross-section for each volume is 76 μm² per μm³ and ε is −3.4 + 1.1i. The sphere's plasmon needs ε₁ near −3.5 and a small ε₂.", "The remaining notes are on the crystal's structure and ground state.", "The Tc ions lie on a symmetry axis and, by a rough count from the net moment, may have their d level partly filled. Uniform strains that split it led to no clearly lower state, but no run started from a Jahn–Teller distortion that alternates from ion to ion. So r²SCAN could have missed a gap that needs such a distortion, or an order of the orbitals or charges."]}, "run_times": {"this_property": ["r²SCAN single point with independent-particle optics (10 atoms, 9×9×9 k-mesh, 98 bands, k·p interpolation between the k-points, spin-polarised): 60 s on 4 vCPUs (Intel Xeon)."]}}